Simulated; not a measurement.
{"formula": "GaSF", "space_group": "P3m1", "property": "effective masses", "method": {"name": "r²SCAN+rVV10 without spin–orbit coupling or phonons, as the bare bands' conductivity masses, averaged over each edge's carriers at 300 K", "program": "The DFT code and BoltzTraP2 26.3.1", "known_error": "In our tests against HSE06 with spin–orbit coupling, r²SCAN's mean masses were 8% off for the electrons of 12 semiconductors and 13% off for the holes of nine, which were mostly too light."}, "notes": ["A carrier's mass is the harmonic mean over directions.", "The distance to the next band is the least at one k-point, among the states within 0.1 eV of the edge.", "The remaining notes are on the crystal's structure and ground state.", "The gap in r²SCAN+rVV10 is typically 20 to 30% too narrow, by our tests."], "caution": "Some of these results are doubtful; see the notes after them.", "structure": {"cell": {"a": 3.634, "c": 4.999}, "sites": [["Ga", "1a", 0, 0, 0], ["S", "1b", "1/3", "2/3", 0.1831], ["F", "1a", 0, 0, 0.6484]], "relaxed_in": "r²SCAN+rVV10", "starting_structure": "a calculated one from the Alexandria database"}, "values": {"electron_mass_mₑ": 0.29, "electron_masses_by_direction_mₑ": {"in the ab plane": 0.22, "along c": 0.83}, "electron_density_of_states_mass_mₑ": 0.33, "effective_density_of_conduction_states_at_300_K_per_cm3": 4.8e+18, "conduction_bottom_at": "Γ", "distance_to_the_next_conduction_band_eV": 2.55, "hole_mass_mₑ": 2.0, "hole_masses_by_direction_mₑ": {"in the ab plane": 2.1, "along c": 1.7}, "hole_density_of_states_mass_mₑ": 3.2, "effective_density_of_valence_states_at_300_K_per_cm3": 1.5e+20, "valence_top_at": "H", "distance_to_the_next_valence_band_eV": 0.0}, "ground_state": {"method": "r²SCAN+rVV10", "program": "dft", "energy_above_hull_meV_per_atom": 139, "magnetic_order": "none"}, "notes_on_the_results": {"notes": ["HSE06 puts the valence top at Γ, so the holes' masses may differ from these."]}, "run_times": {"this_property": ["r²SCAN+rVV10 single point with band energies, 5 runs (3 atoms, 240 k-points): from 7 s (bands at 101 k-points) to 10 s (bands at 286 k-points) on 4 vCPUs (AMD EPYC), summing to 43 s.", "BoltzTraP2, band interpolation and Boltzmann transport (3 atoms, 4 bands, 515 irreducible k-points): 8 s on 4 vCPUs (AMD EPYC).", "Together these used 3.4 vCPU-minutes."]}}